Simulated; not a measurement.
{"formula": "PtCu2Au8", "space_group": "C2/m", "property": "optical response and colour of a metal", "method": {"name": "r²SCAN", "program": "dft", "known_error": "In our tests on 21 metals, its reflectance near 633 nm missed the measured one by 4 percentage points in the median, but by 19 to 28 in copper, TiN and AuAl₂, and in an earlier test by 38 in VN."}, "notes": ["The spectrum is that of independent particles, without local fields or spin–orbit coupling. The free electrons' damping isn't calculated, but taken as 0.1 eV. The transitions between bands are smeared by 0.1 eV, and their lifetimes, which would smooth peaks and dips, are left out.", "A reflectance is a flat surface's at normal incidence, and the colour is that of its mirror reflection in daylight. They and ε are means over polarisations. The film is free-standing and has that mean ε, and the sunlight is AM1.5G. The sphere is far smaller than the wavelength, and a value for a range is a mean over photon energy.", "r²SCAN puts the filled d bands of Au too high, so any transitions from them begin too low, in a true metal by some tenths of an eV.", "The lowest plasmon is taken as the first energy at which ε₁ rises through zero with an ε₂ under 2, or under 5 if that zero is sharp."], "values": {"unscreened_plasma_energy_of_free_electrons_eV": 7.28, "least_unscreened_plasma_energy_over_polarisations_eV": 7.18, "polarisation_of_plasmon_and_onset": "none, as they are those of the mean ε", "lowest_plasmon_eV": null, "interband_onset_eV": null, "reflectance_percent": {"450 nm": 52, "550 nm": 57, "633 nm": 63, "650 nm": 64}, "permittivity_at_633_nm": {"ε1": -8.1, "ε2": 11}, "interband_ε2": {"0.5 eV": 46, "0.75 eV": 15, "1 eV": 8.1, "1.25 eV": 7.7, "1.5 eV": 9.1, "2 eV": 11, "3 eV": 8.4, "5 eV": 5.1}, "plasmonic_quality_−ε1/ε2_at_633_nm": 0.71, "colour_CIELAB": {"L*": 81, "a*": 1, "b*": 6, "C*": 6}, "sunlight_absorbed_by_an_opaque_piece_percent": 28, "daylight_through_a_10_nm_film_percent": 35, "width_of_hyperbolic_range_eV": 0.0, "absorption_of_a_small_sphere_in_water_um2_per_um3": {"400 to 700 nm": 25, "700 to 1350 nm": 4.1}, "mean_interband_ε2_from_800_to_2500_nm": 13}, "structure": {"cell": {"a": 14.342, "b": 4.077, "c": 6.416, "beta": 107.38}, "sites": [["Pt", "2a", 0, 0, 0], ["Cu", "4i", 0.2738, 0, 0.36], ["Au", "4i", 0.1007, 0, 0.4605], ["Au", "4i", 0.1816, 0, 0.9158], ["Au", "4i", 0.3551, 0, 0.7967], ["Au", "4i", 0.454, 0, 0.2705]], "relaxed_in": "r²SCAN", "starting_structure": "a calculated one from the Alexandria database"}, "ground_state": {"method": "r²SCAN", "program": "dft", "energy_above_hull_meV_per_atom": 40, "magnetic_order": "none"}, "notes_on_the_results": {"notes": ["The free electrons' plasma energy is 7.28 eV (7.4 along b, 7.3 at 21° from c and 7.2 at 38° from a). The mean ε₁ first rises through zero at 5.35 eV, but with an ε₂ of 4.8 that is too damped to count as a plasmon. With such a loss a zero counts only if its width is under a fifth of its energy, and this one's width is more than that energy. The mean ε has no plasmon up to 24 eV.", "Up to 8 eV, the mean ε₂ of the transitions between bands has a local peak of 11 at 2.0 eV. It is already over 1 at 0.3 eV, the lowest energy that is looked at, so no onset is given.", "At 633 nm, depending on the polarisation, the reflectance runs from 61 to 65%, a contrast of 3 points by the unrounded values.", "The absorption of a small sphere of it in water has no strong, clear peak between 0.5 and 5 eV, but rises to 77 μm² per μm³ by 5 eV. The sphere's plasmon needs ε₁ near −3.5 and a small ε₂.", "From 5.24 eV to 5.41 eV, ε₁ is negative for one polarisation and positive for another. But to count as hyperbolic it has to be larger in size than ε₂ in both, and no such range is 0.05 eV wide. Within that stretch it comes nearest at 5.34 eV, where ε is −0.12 + 4.8i at 23° from a and 0.10 + 4.8i at 40° from c."]}, "run_times": {"this_property": ["r²SCAN single point with independent-particle optics (11 atoms, 384 k-points, 166 bands, k·p interpolation between the k-points): 1.9 min on 16 vCPUs (Intel Xeon)."]}}